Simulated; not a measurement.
{"formula": "Pb0.933Ag0.067Te", "space_group": "Fm-3m", "property": "random alloy", "of": {"alloy": "Pb1-xAgxTe", "x": 0.067}, "method": {"name": "r²SCAN+rVV10 on a special quasirandom cell of 60 atoms, at 0 K and without the entropy of mixing", "program": "The DFT code, and icet 4.0 for the arrangement", "known_error": "We have no test on such alloys, and in our tests on eight alloys of two metals, the mixing energy missed the measured or fitted one by 17 meV per atom on average, and by 48 in Cu–Au."}, "notes": ["In our tests two codes' mixing energies differed by up to 1.3 meV per atom, which here would be 0.04 eV in the interaction parameter.", "The cell holds only 2 Ag atoms, so it is a rough stand-in for a random alloy.", "The distances are means over each shared site's 6 nearest atoms.", "The formation energy is relative to fcc Pb, fcc Ag and trigonal Te."], "caution": "Some of these results are doubtful; see the notes after them.", "structure": {"cell": {"a": 6.443}, "sites": [[{"Pb": 0.933, "Ag": 0.067}, "4a", 0, 0, 0], ["Te", "4b", 0.5, 0.5, 0.5]], "relaxed_in": "r²SCAN+rVV10", "starting_structure": "one between the relaxed PbTe and AgTe, both begun in the structure of PbTe, which is a measured one from the Crystallography Open Database"}, "values": {"mixing_energy_meV_per_atom": 20.9, "interaction_parameter_eV_per_shared_site": 0.672, "formation_energy_eV_per_atom": -0.437, "net_spin_moment_μB_per_atom": 0.0, "density_g_per_cm3": 8.15, "volume_Å3_per_atom": 33.43, "volume_above_vegards_law_percent": -0.1, "mean_nearest_neighbour_distances_Å": {"Pb–Te": 3.23, "Ag–Te": 3.08}}, "ground_state": {"method": "r²SCAN+rVV10", "program": "dft", "energy_above_hull_meV_per_atom": 23}, "notes_on_the_results": {"notes": ["The cell has no gap in r²SCAN+rVV10, so HSE06 wasn't run.", "By a learned potential, AgTe would distort in this structure and gain 29 meV per atom. Its energy and volume leave that out, while the alloy's cell was free to distort, so the mixing energy may be too low, and the departure from Vegard's law may be the distortion's.", "The mixing energy takes the end members on the cell's own k-points, and would be 20.8 meV per atom with them on their usual meshes. In our tests on small cells of metals, the k-points left errors of up to 4 meV per atom in the mixing energy.", "Neither end member was found to have moments, and the cell was started with parallel spins on Ag. Another cell, which was started without spin, gave a mixing energy of 20.9 meV per atom, at x = 0.0667. No other start was tried, so a lower state may exist.", "The cell ended with next to no moment.", "The structure is the supercell's average, in PbTe's symmetry, and the atoms lie up to 0.25 Å from its sites. A learned potential took the relaxation's first steps, and DFT finished it."]}, "run_times": {"this_property": ["r²SCAN+rVV10 single point, 3 runs (2 atoms): from 5 s (5×5×5 k-mesh, spin-polarised) to 10 s (8×8×8 k-mesh) on 4 vCPUs (Intel Xeon), summing to 20 s.", "r²SCAN+rVV10 single point (2 atoms, 1,800 k-points): 16 s on 16 vCPUs (AMD EPYC).", "r²SCAN+rVV10 relaxation (2 atoms, 5×5×5 k-mesh, 5 steps): 11 s on 4 vCPUs (Intel Xeon).", "r²SCAN+rVV10 single point with band energies, 2 runs (2 atoms, 5×5×5 k-mesh): 6 s (bands at 13 k-points) and 7 s (bands at 47 k-points) on 4 vCPUs (Intel Xeon).", "r²SCAN+rVV10+SOC single point with band energies, 2 runs (2 atoms, 5×5×5 k-mesh): 5 s (with a search for the band edges over many further k-points) and 10 s (bands at 9 k-points) on 4 vCPUs (Intel Xeon).", "The learned potential PET-MAD, first guess at the structure, which DFT may not use (2 atoms): 10 s on 4 vCPUs (AMD EPYC).", "r²SCAN+rVV10 single point, 6 runs (2 atoms): from 4 s (10×10×10 k-mesh, light settings) to 44 s (1,800 k-points) on 4 vCPUs (Intel Xeon), summing to 79 s.", "r²SCAN+rVV10 single point, 2 runs (60 atoms, 60 k-points): 4.4 to 4.9 min each on 16 vCPUs (Intel Xeon).", "r²SCAN+rVV10 relaxation, 5 runs (2 atoms): from 7 s (9×9×9 k-mesh, spin-polarised, 2 steps) to 15 s (8×8×8 k-mesh, spin-polarised, 6 steps) on 4 vCPUs (Intel Xeon), summing to 50 s.", "r²SCAN+rVV10 relaxation, 3 runs (60 atoms, 3×3×3 k-mesh, 6 steps): from 7.3 min to 23 min (spin-polarised) on 16 vCPUs (Intel Xeon), summing to 49 min.", "r²SCAN+rVV10 single point with band energies (2 atoms, 1,024 k-points, bands at 145 k-points): 9 s on 4 vCPUs (Intel Xeon).", "The learned potential PET-OMat, relaxations of the shaken end members, with the choice of their supercell (60 atoms): 70 s on 4 vCPUs (Intel Xeon).", "icet and the learned potential PET-OMat, search for a special quasirandom structure, and its relaxation to start DFT from (60 atoms): 24 s on 4 vCPUs (AMD EPYC).", "Together these used 16 vCPU-hours.", "Of these, the runs added for a random alloy's supercell (methods run: r²SCAN+rVV10, a learned potential) used 16 vCPU-hours.", "A calculation may also rest on runs that weren't added for it.", "Its runs, timed or not, include those on its pure end members."]}}